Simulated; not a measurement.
{"formula": "Sr2MnCl6", "space_group": "P2_1/c", "property": "electric field gradients and quadrupole couplings", "method": {"name": "r²SCAN+U+rVV10 (U = 1.7 eV on Mn)", "program": "dft", "known_error": "In our tests on 74 crystals, none a known magnet or with a U, 83 quadrupole couplings lay typically 10% from the measured ones, but small ones can be far off, and in four salts with nearly degenerate d orbitals Fe's Mössbauer splittings were mostly 1.6 to 3 times too large."}, "notes": ["The gradients are for atoms at rest. Vzz is the tensor's principal value of largest size. A coupling is the size of eQVzz/h, for the isotope's tabulated quadrupole moment Q (Stone, IAEA, INDC(NDS)-0833, 2021). A site's number counts its element's sites in the structure's order.", "The gradients are those of the magnetic state, whose order, uneven filling of the orbitals or slight distortion can give a site a gradient or an asymmetry that the structure's symmetry forbids. Where it makes a site's atoms differ, the largest is given. An NQR line leaves out the hyperfine field of that order, which would split it.", "The remaining notes are on the crystal's structure and ground state.", "In our tests on five chlorides and bromides, the gap in r²SCAN with a U was up to 1.5 eV too narrow.", "r²SCAN+U+rVV10 can choose the wrong magnetic order, or give one to a crystal that really has none."], "caution": "Some of these results are doubtful; see the notes after them.", "values": {"sites": {"Sr": {"Vzz_1e21_V_per_m2": -3.09, "asymmetry": 0.28, "isotope": "87Sr", "quadrupole_coupling_size_MHz": 22.8, "highest_NQR_line_MHz": 3.77}, "Mn": {"Vzz_1e21_V_per_m2": -2.05, "asymmetry": 0.95, "isotope": "55Mn", "quadrupole_coupling_size_MHz": 16.4, "highest_NQR_line_MHz": 4.36}, "Cl1": {"Vzz_1e21_V_per_m2": -3.55, "asymmetry": 0.99, "isotope": "35Cl", "quadrupole_coupling_size_MHz": 7.01, "highest_NQR_line_MHz": 4.03}, "Cl2": {"Vzz_1e21_V_per_m2": -5.97, "asymmetry": 0.62, "Vzz_axis": "at 75° to its shortest bond (to Mn)", "isotope": "35Cl", "quadrupole_coupling_size_MHz": 11.8, "highest_NQR_line_MHz": 6.27}, "Cl3": {"Vzz_1e21_V_per_m2": 2.24, "asymmetry": 0.92, "Vzz_axis": "towards a neighbouring Mn", "isotope": "35Cl", "quadrupole_coupling_size_MHz": 4.43, "highest_NQR_line_MHz": 2.51}}}, "structure": {"cell": {"a": 6.454, "b": 7.562, "c": 11.135, "beta": 123.82}, "sites": [["Sr", "4e", 0.2846, 0.1092, 0.7451], ["Mn", "2a", 0, 0, 0], ["Cl", "4e", 0.1395, 0.0307, 0.2562], ["Cl", "4e", 0.2144, 0.697, 0.0568], ["Cl", "4e", 0.3837, 0.1672, 0.0566]], "relaxed_in": "r²SCAN+U+rVV10 (U = 1.7 eV on Mn)", "starting_structure": "a calculated one from the Alexandria database"}, "ground_state": {"method": "r²SCAN+U+rVV10", "program": "dft", "energy_above_hull_meV_per_atom": 3, "magnetic_order": "antiferromagnetic"}, "notes_on_the_results": {"notes": ["By Löwdin's projections, Cl1's p orbital along the axis of Vzz holds 1.88 electrons, and the two across it 1.83 each on average; Cl2's p orbital along the axis of Vzz holds 1.90 electrons, and the two across it 1.82 each on average; Cl3's p orbital along the axis of Vzz holds 1.83 electrons, and the two across it 1.85 each on average. These counts move charge from anions to cations, so they compare only between sites with like neighbours, and to about 0.03 electron. In our tests an imbalance of under 0.2 electron followed the gradient poorly.", "Where the asymmetry is near 1, Vzz's sign and axis say little."]}, "run_times": {"this_property": ["r²SCAN+U+rVV10 single point with electric field gradients (18 atoms, 96 k-points, spin-polarised): 31 s on 16 vCPUs (AMD EPYC).", "r²SCAN+U+rVV10 single point (18 atoms, 96 k-points, spin-polarised): 53 s on 16 vCPUs (AMD EPYC).", "Together these used 22 vCPU-minutes."]}}